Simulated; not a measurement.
{"formula": "Rb4CaBr6", "space_group": "R-3c", "property": "Seebeck coefficient against doping and temperature", "of": {"carriers": "electrons"}, "method": {"name": "Boltzmann equation at a constant relaxation time, on r²SCAN's bands with spin–orbit coupling and without rVV10", "program": "The DFT code and BoltzTraP2 26.3.1", "known_error": "In our only tests with gaps over 1 eV in r²SCAN, on three oxides and TiCoSb, whose gaps reach 2.2 eV, it fell short of all 14 measured coefficients, typically by a third. Our checks add no k-points between the lines that a note describes, so a value can occasionally be off by several times what they show, above all where many bands cross near an edge, as in a supercell."}, "notes": ["Each mass is that of one parabolic band with as many electrons and the same conductivity or Seebeck coefficient.", "The values without an axis are for grains of all orientations side by side.", "While one sign of carrier conducts, the coefficient depends on how the relaxation time changes with energy, and not on its length. The second set of values has scattering in proportion to the density of states, which in doped crystals missed measurements by more, nearly always falling short, and sometimes had the wrong sign.", "The highest power factor is sought among the dopings of 10¹⁷ to 10²¹ per cm³ that give the coefficient the carriers' own sign, and leave the Fermi level within 0.5 eV of the gap.", "Doping only moves the Fermi level in the static crystal's bands, which is crude at 10²¹ per cm³. Phonon drag and polarons are left out, and whether the crystal can be so doped or so heated isn't calculated.", "The remaining notes are on the crystal's structure and ground state.", "The gap of a halide in r²SCAN+rVV10 is typically 25 to 35% too narrow, by our tests."], "caution": "Some of these results are doubtful; see the notes after them.", "values": {"net_doping_per_cm3": [1e+18, 1e+19, 1e+20, 1e+21], "seebeck_coefficient_microvolt_per_K": {"300 K": [-368, -181, -53, null], "600 K": [-458, -264, -100, null], "900 K": [-512, -316, -137, null]}, "seebeck_coefficient_with_scattering_by_density_of_states_microvolt_per_K": {"300 K": [-323, -141, -31, null], "600 K": [-410, -217, -63, null], "900 K": [-460, -264, -91, null]}, "seebeck_coefficient_by_axis_microvolt_per_K": {"a": {"300 K": [-368, -181, -52, null], "600 K": [-458, -263, -98, null], "900 K": [-509, -313, -134, null]}, "c": {"300 K": [-369, -182, -54, null], "600 K": [-460, -266, -103, null], "900 K": [-516, -320, -144, null]}}, "conductivity_over_relaxation_time_1e18_per_ohm_m_s": {"300 K": [0.073, 0.72, 6.7, null], "600 K": [0.07, 0.7, 6.5, null], "900 K": [0.067, 0.66, 6.2, null]}, "conductivity_over_relaxation_time_by_axis_1e18_per_ohm_m_s": {"a": {"300 K": [0.071, 0.7, 6.4, null], "600 K": [0.068, 0.67, 6.2, null], "900 K": [0.064, 0.64, 5.9, null]}, "c": {"300 K": [0.077, 0.77, 7.2, null], "600 K": [0.075, 0.74, 7.1, null], "900 K": [0.072, 0.72, 6.9, null]}}, "fermi_level_above_the_conduction_band_bottom_eV": {"300 K": [-0.04, 0.03, 0.2, null], "600 K": [-0.15, -0.02, 0.18, null], "900 K": [-0.27, -0.08, 0.16, null]}, "conductivity_mass_in_electron_masses": {"300 K": [0.39, 0.39, 0.42, null], "600 K": [0.4, 0.4, 0.43, null], "900 K": [0.42, 0.42, 0.45, null]}, "seebeck_mass_in_electron_masses": {"300 K": [0.38, 0.38, 0.39, null], "600 K": [0.38, 0.38, 0.39, null], "900 K": [0.38, 0.38, 0.39, null]}, "highest_power_factor_over_relaxation_time_1e10_W_per_m_K2_s": {"300 K": 2.5, "600 K": 6.9, "900 K": 12}, "doping_at_that_power_factor_per_cm3": {"300 K": 2e+19, "600 K": 5e+19, "900 K": 9e+19}, "seebeck_coefficient_at_that_power_factor_microvolt_per_K": {"300 K": -131, "600 K": -137, "900 K": -145}, "gap_of_these_bands_eV": 4.88}, "structure": {"cell": {"a": 13.056, "c": 16.322}, "sites": [["Rb", "6a", 0, 0, 0.25], ["Rb", "18e", 0.3762, 0, 0.25], ["Ca", "6b", 0, 0, 0], ["Br", "36f", 0.0306, 0.1936, 0.3975]], "relaxed_in": "r²SCAN+rVV10", "starting_structure": "a calculated one from the Materials Cloud three-dimensional crystals database, as copied in the data set Massive Atomic Diversity"}, "ground_state": {"method": "r²SCAN+rVV10", "program": "dft", "energy_above_hull_meV_per_atom": 0, "magnetic_order": "none"}, "notes_on_the_results": {"notes": ["The bands have a gap of 4.88 eV, against a gap of 5.03 eV without spin–orbit coupling. Without spin–orbit coupling the ground state has a narrower gap, of 4.91 eV, but these bands' own was kept.", "Within 0.3 eV of their bottom, the conduction bands have minima at Γ (one valley).", "The sums count the calculated bands' states within 1.2 eV of the band edges, with BoltzTraP2's limit on the Fermi function's argument (fd._FD_XMAX) set to 60. For the second set, our script finds the mean squared velocity at each energy in bins of 0.005 meV, on up to eight randomly shifted k-meshes.", "BoltzTraP2 interpolated the bands from 213 k-points that symmetry leaves distinct, and misses further points near the edges by about 1 meV. The crystal's lattice planes lie up to 9.3 Å apart, so each k-point near a band edge was put on a line of 12 across the zone, at right angles to those planes. As a check, the sums were repeated with lines of half as many, with other random shifts. That changes the given tables of Seebeck coefficients and conductivities by 1% or less, with a coefficient's size taken as at least 86 μV/K and at most 500.", "A null Seebeck coefficient at one doping is where the Fermi level would lie over 0.5 eV beyond the gap, which wasn't calculated."]}, "run_times": {"this_property": ["r²SCAN single point, 2 runs (22 atoms): 14 s (3×3×3 k-mesh) and 28 s (54 k-points) on 4 vCPUs (AMD EPYC).", "r²SCAN single point with band energies, 2 runs (22 atoms, 3×3×3 k-mesh): 11 s (bands at 12 k-points) and 18 s (bands at 24 k-points) on 16 vCPUs (AMD EPYC).", "r²SCAN+SOC single point with band energies, 3 runs (22 atoms, 3×3×3 k-mesh): from 50 s (bands at 12 k-points) to 95 s (bands at 40 k-points) on 16 vCPUs (Intel Xeon), summing to 3.5 min.", "r²SCAN+SOC single point with band energies (22 atoms, 3×3×3 k-mesh, bands at 169 k-points): 14 min on 16 vCPUs (Intel Xeon).", "BoltzTraP2, band interpolation and Boltzmann transport, 2 runs (22 atoms, 31 bands): 22 s (213 irreducible k-points) and 22 s (147 irreducible k-points) on 4 vCPUs (AMD EPYC).", "BoltzTraP2, band interpolation and search for valleys (22 atoms, 31 bands, 50 irreducible k-points): 2 s on 4 vCPUs (AMD EPYC).", "Together these used 4.8 vCPU-hours."]}}